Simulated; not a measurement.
{"formula": "Ag2ZnCl5", "space_group": "C2/c", "property": "band gap", "method": {"name": "HSE06, without phonons or spin–orbit coupling", "program": "dft", "known_error": "In our tests HSE06 closed several narrow gaps, of up to 0.3 eV, and an optical one of 0.75 eV. A zero can also be false where the real crystal has a lower symmetry."}, "notes": ["The calculation keeps the crystal's symmetry, so it could miss a gap that needs orbitals or charges to order, or atoms to pair."], "caution": "The crystal's structure or ground state is in some doubt; see the notes after the results.", "values": {"band_gap_eV": 0.0}, "structure": {"cell": {"a": 10.579, "b": 8.966, "c": 9.574, "beta": 117.73}, "sites": [["Ag", "4a", 0, 0, 0], ["Ag", "4c", 0.25, 0.25, 0], ["Zn", "4e", 0, 0.3928, 0.25], ["Cl", "4e", 0, 0.9298, 0.25], ["Cl", "8f", -0.0127, 0.2747, 0.0353], ["Cl", "8f", 0.1983, 0.4657, 0.8228]], "relaxed_in": "r²SCAN+rVV10", "starting_structure": "a calculated one from the Alexandria database"}, "ground_state": {"method": "r²SCAN+rVV10", "program": "dft", "energy_above_hull_meV_per_atom": 77, "band_gap_eV": 0.0, "magnetic_order": "none"}, "notes_on_the_results": {"notes": ["The remaining notes are on the crystal's structure and ground state.", "By the formula's charges, there are holes on its Ag or its anions, which r²SCAN+rVV10 may spread too far. So the real crystal may have moments or a gap, as most other salts with such holes do in our calculations."]}, "run_times": {"this_property": ["HSE06 single point with band energies (16 atoms, 45 k-points, bands at 12 k-points): 63 s on 16 vCPUs (Intel Xeon).", "HSE06 single point (16 atoms, 45 k-points): 70 s on 16 vCPUs (Intel Xeon).", "Together these used 35 vCPU-minutes."]}}